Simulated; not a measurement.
{"material": "PdTe on AlN(0001)", "family": "contacts to nitride semiconductors", "design": {"semiconductor": "AlN", "face": "(0001)", "contact": "PdTe"}, "name": "PdTe on AlN(0001)", "semiconductor": "AlN", "semiconductor_face": "(0001)", "contact": "PdTe", "contact_structure": "relaxed from COD 1538227", "contact_space_group": "P6_3/mmc", "spin": "none, so any magnetic order is left out", "terminating_element": null, "segregated_element": null, "method": "Periodic cells of alternating semiconductor and contact, each with two interfaces and its own orientation of the contact, which takes the strain. The learned potential PET-MAD chose each cell's endings and arrangement. Our DFT code then relaxed all but the semiconductor's middle in r²SCAN (PAW, 480 eV). A barrier joins r²SCAN's Fermi level to the bulk's HSE06 band edges through the electrostatic potential in that middle, with spin–orbit coupling in the valence edge. It is the named face's, and the interface energy is the mean of that face's and the opposite one's. The interface energy is against the bulk semiconductor and the strained contact, whose strain energy is the learned potential's, at the chemical potentials given, which are in the middle of any range that is left free, and against the pure element for any added atoms. That with no reservoir has each cell at the potentials that favour it least, of those that the two crystals allow. A relaxation has settled once its forces are under 0.12 eV/Å and the next step promises under 0.03 eV, or once they are under 0.35 eV/Å and two steps have gained under 0.03 eV.", "check_against_measurements": {"summary": "This method failed its comparison with measurements on such contacts. Against published electron barriers of 13 contacts on GaN and AlN, it was 1.16 eV off (root mean square), though studies of n-type and p-type layers differ by more than that among themselves. Within one study, the difference between two contacts was 1.00 eV off, which is worse than the 0.42 eV of predicting none. AlGaN₂, BN, most compounds and interface energies are unchecked. That comparison came before the search was made to favour stoichiometric faces, and a rerun of most of its cases was still worse than predicting none. The calculated gaps of GaN and AlN are 3.15 and 5.61 eV, against a measured 3.43 (Liu et al., MRS Proceedings) and 6.02 (Physical Review B 82, 075208, 2010). So these values are this method's, and aren't known to be a real contact's.", "properties": {}}, "notes": ["with one cell, the barrier is that of the arrangement found, and another search could give a different one", "on this polar face the barrier is rough, as the potential's slope in the semiconductor's middle is followed in a straight line to the face", "every interface is clean and at 0 K; the search lets the outer 3 to 4 Å of each crystal mix, which for a reactive metal can take up most or all of the contact, as that may be only 11 Å thick", "the search is short and can miss the lowest arrangement, and the barriers have no image lowering or band bending", "the k-mesh is shifted to leave out the zone's centre, so states at a band's very edge aren't sampled; a negative barrier means that the Fermi level lies in the band, and its size is rough", "VASP supplied the band edges' small steps from the k-mesh to the true extrema, and the spin–orbit shift", "in choosing the cells, any more or less N than a stoichiometric face has was priced at whichever end of the semiconductor's range of chemical potentials favours it least", "the search could add or remove outer atoms, so the element that meets the contact needn't be the one that usually ends this face"], "electron_barrier_eV": 2.28, "hole_barrier_eV": 3.33, "hse06_band_gap_eV": 5.61, "interface_energy_J_per_m2": 1.87, "interface_energy_with_no_reservoir_J_per_m2": 2.07, "values_are": "means over the cells", "cells_without_a_result": 0, "barrier_standard_error_eV": 0.27, "barrier_standard_error_is": "from the 0.27 eV by which such a contact's cells usually scatter", "chemical_potentials_against_the_elements_eV": {"Al": -1.63, "N": -1.63, "Pd": -0.36, "Te": -0.36}, "cells": [{"contact_face": "(0001)", "contact_strains_percent": [-1.8, -1.8], "area_angstrom2": 58.5, "formula": "Al63N63Pd20Te24", "electron_barrier_eV": 2.28, "hole_barrier_eV": 3.33, "interface_energy_J_per_m2": 1.87, "rough_electron_barrier_at_the_opposite_face_eV": 2.68, "k_mesh": [4, 4, 1], "largest_force_eV_per_angstrom": 0.042, "relaxation_settled": true, "thickest_mixed_layer_angstrom": 0.0, "contact_atoms": 44, "contact_atoms_over_3.6_angstrom_from_the_semiconductors": 30, "structure_from_the_learned_potential": {"lattice_angstrom": [[-1.553, 8.069, 0.0], [-6.212, -5.38, 0.0], [-1.045, -1.111, 40.253]], "species": ["Te", "Te", "Te", "Te", "Pd", "Pd", "Pd", "Te", "Pd", "Te", "Te", "Te", "N", "N", "N", "N", "N", "N", "N", "Al", "Al", "Al", "Al", "Al", "Al", "Al", "N", "N", "N", "N", "N", "N", "N", "Al", "Al", "Al", "Al", "Al", "Al", "Al", "N", "N", "N", "N", "N", "N", "N", "Al", "Al", "Al", "Al", "Al", "Al", "Al", "N", "N", "N", "N", "N", "N", "N", "Al", "Al", "Al", "Al", "Al", "Al", "Al", "N", "N", "N", "N", "N", "N", "N", "Al", "Al", "Al", "Al", "Al", "Al", "Al", "N", "N", "N", "N", "N", "N", "N", "Al", "Al", "Al", "Al", "Al", "Al", "Al", "N", "N", "N", "N", "N", "N", "N", "Al", "Al", "Al", "Al", "Al", "Al", "Al", "N", "N", "N", "N", "N", "N", "N", "Al", "Al", "Al", "Al", "Al", "Al", "Al", "N", "N", "N", "N", "N", "N", "N", "Al", "Al", "Al", "Al", "Al", "Al", "Al", "Pd", "Te", "Pd", "Pd", "Te", "Te", "Te", "Pd", "Te", "Te", "Te", "Te", "Pd", "Pd", "Pd", "Pd", "Te", "Te", "Te", "Te", "Pd", "Pd", "Pd", "Pd", "Te", "Te", "Te", "Te", "Pd", "Pd", "Pd", "Pd"], "cartesian_positions_angstrom": [[-2.589, -1.148, -15.429], [-6.481, 0.213, -15.183], [-3.55, 2.777, -15.059], [-5.394, -3.555, -15.003], [-1.58, 0.928, -13.922], [-6.21, 0.127, -12.466], [-4.457, 2.635, -12.398], [-3.573, 5.189, -12.402], [-4.707, -2.942, -12.363], [-3.551, 0.042, -12.369], [-1.076, 3.045, -12.361], [-7.365, 2.54, -12.366], [-3.152, 5.36, -10.287], [-1.51, 2.707, -10.275], [-3.128, 0.012, -10.269], [-7.756, 2.672, -10.256], [-6.219, 0.007, -10.211], [-4.651, 2.686, -10.192], [-4.652, -2.694, -10.18], [-1.57, -0.908, -9.706], [-3.113, 1.826, -9.691], [-1.542, 4.521, -9.669], [-4.706, -0.92, -9.651], [-6.171, -3.584, -9.649], [-6.162, 1.764, -9.64], [-4.7, 4.451, -9.636], [-1.553, -0.901, -7.821], [-3.085, 1.789, -7.797], [-1.567, 4.483, -7.786], [-6.221, -3.595, -7.772], [-4.656, -0.893, -7.763], [-6.216, 1.798, -7.755], [-4.654, 4.482, -7.75], [-3.103, 0.0, -7.173], [-4.65, 2.685, -7.171], [-6.215, 0.0, -7.169], [-4.658, -2.691, -7.165], [-1.554, 2.691, -7.163], [-3.111, 5.38, -7.162], [-1.556, 8.065, -7.163], [-4.661, -2.693, -5.275], [-6.214, -0.003, -5.278], [-3.101, -0.001, -5.284], [-4.654, 2.685, -5.278], [-0.006, -0.002, -5.278], [-1.554, 2.692, -5.278], [-3.104, 5.384, -5.277], [-6.213, -3.587, -4.674], [-1.553, 4.484, -4.672], [-4.659, -0.898, -4.678], [-6.211, 1.792, -4.678], [-1.554, -0.896, -4.669], [-3.105, 1.792, -4.673], [-4.659, 4.48, -4.678], [-6.212, -3.586, -2.781], [-1.553, 4.483, -2.781], [-4.659, -0.897, -2.781], [-6.212, 1.793, -2.781], [-1.553, -0.897, -2.781], [-3.106, 1.793, -2.781], [-4.659, 4.483, -2.781], [-4.659, -2.69, -2.193], [-6.212, 0.0, -2.193], [-3.106, 0.0, -2.193], [-4.659, 2.69, -2.193], [0.0, 0.0, -2.193], [-1.553, 2.69, -2.193], [-3.106, 5.38, -2.193], [-4.659, -2.69, -0.294], [-6.212, 0.0, -0.294], [-3.106, 0.0, -0.294], [-4.659, 2.69, -0.294], [0.0, 0.0, -0.294], [-1.553, 2.69, -0.294], [-3.106, 5.38, -0.294], [-6.212, -3.586, 0.294], [-1.553, 4.483, 0.294], [-4.659, -0.897, 0.294], [-6.212, 1.793, 0.294], [-1.553, -0.897, 0.294], [-3.106, 1.793, 0.294], [-4.659, 4.483, 0.294], [-6.212, -3.586, 2.193], [-1.553, 4.483, 2.193], [-4.659, -0.897, 2.193], [-6.212, 1.793, 2.193], [-1.553, -0.897, 2.193], [-3.106, 1.793, 2.193], [-4.659, 4.483, 2.193], [-4.659, -2.69, 2.781], [-6.212, 0.0, 2.781], [-3.106, 0.0, 2.781], [-4.659, 2.69, 2.781], [0.0, 0.0, 2.781], [-1.553, 2.69, 2.781], [-3.106, 5.38, 2.781], [-4.66, -2.687, 4.694], [-6.212, -0.0, 4.694], [-3.109, -0.001, 4.692], [-4.662, 2.689, 4.689], [0.002, -0.0, 4.69], [-1.553, 2.691, 4.692], [-3.107, 5.379, 4.69], [-6.212, -3.587, 5.26], [-1.554, 4.485, 5.263], [-4.661, -0.895, 5.267], [-6.212, 1.791, 5.266], [-1.552, -0.896, 5.256], [-3.108, 1.795, 5.255], [-4.661, 4.482, 5.258], [-3.108, 1.8, 7.165], [-1.55, -0.892, 7.166], [-4.662, 4.481, 7.173], [-6.213, -3.589, 7.178], [-1.559, 4.489, 7.184], [-6.208, 1.785, 7.189], [-4.66, -0.894, 7.197], [-3.094, 0.012, 7.722], [-4.659, -2.696, 7.729], [-1.557, 2.692, 7.727], [-3.119, 5.39, 7.732], [-7.762, 2.686, 7.737], [-4.656, 2.69, 7.739], [-6.22, -0.004, 7.75], [-3.084, 0.022, 9.646], [-3.144, 5.402, 9.651], [-1.554, 2.693, 9.646], [-4.664, -2.698, 9.668], [-4.651, 2.685, 9.667], [-7.75, 2.681, 9.665], [-6.223, -0.029, 9.718], [-4.625, -0.9, 10.16], [-6.224, -3.591, 10.21], [-1.612, 4.475, 10.224], [-4.667, 4.469, 10.251], [-6.202, 1.783, 10.251], [-1.545, -0.885, 10.258], [-3.097, 1.806, 10.247], [-5.158, 4.166, 12.727], [-3.708, -1.216, 12.745], [-1.065, -0.866, 12.755], [-3.084, 1.649, 12.747], [-2.43, 4.31, 12.806], [-6.438, -3.703, 12.874], [-6.028, 1.657, 12.896], [-2.984, -0.033, 15.035], [-2.203, 2.205, 16.305], [-2.92, 6.3, 16.329], [-5.296, -0.406, 16.383], [-6.035, 3.644, 16.366], [-6.811, 1.432, 17.695], [-3.737, 4.044, 17.674], [-6.04, -2.69, 17.678], [-2.946, 0.003, 17.811], [-4.484, 1.84, 19.195], [-1.391, 4.516, 19.076], [-3.714, -2.258, 19.205], [-0.609, 0.481, 19.21], [-6.855, 1.394, 20.654], [-3.681, 4.044, 20.709], [-6.068, -2.672, 20.659], [-2.918, -0.002, 20.696], [-5.998, 3.584, 22.204], [-2.896, 6.299, 22.202], [-5.32, -0.403, 22.019], [-2.162, 2.231, 22.218], [-6.82, 1.375, 23.729], [-3.654, 3.942, 23.753], [-6.016, -2.595, 23.581], [-3.022, -0.015, 23.566]]}, "structure_relaxed_in_r2scan": {"lattice_angstrom": [[-1.553, 8.069, 0.0], [-6.212, -5.38, 0.0], [-0.977, -1.031, 40.102]], "species": ["Te", "Te", "Te", "Te", "Pd", "Pd", "Pd", "Te", "Pd", "Te", "Te", "Te", "N", "N", "N", "N", "N", "N", "N", "Al", "Al", "Al", "Al", "Al", "Al", "Al", "N", "N", "N", "N", "N", "N", "N", "Al", "Al", "Al", "Al", "Al", "Al", "Al", "N", "N", "N", "N", "N", "N", "N", "Al", "Al", "Al", "Al", "Al", "Al", "Al", "N", "N", "N", "N", "N", "N", "N", "Al", "Al", "Al", "Al", "Al", "Al", "Al", "N", "N", "N", "N", "N", "N", "N", "Al", "Al", "Al", "Al", "Al", "Al", "Al", "N", "N", "N", "N", "N", "N", "N", "Al", "Al", "Al", "Al", "Al", "Al", "Al", "N", "N", "N", "N", "N", "N", "N", "Al", "Al", "Al", "Al", "Al", "Al", "Al", "N", "N", "N", "N", "N", "N", "N", "Al", "Al", "Al", "Al", "Al", "Al", "Al", "N", "N", "N", "N", "N", "N", "N", "Al", "Al", "Al", "Al", "Al", "Al", "Al", "Pd", "Te", "Pd", "Pd", "Te", "Te", "Te", "Pd", "Te", "Te", "Te", "Te", "Pd", "Pd", "Pd", "Pd", "Te", "Te", "Te", "Te", "Pd", "Pd", "Pd", "Pd", "Te", "Te", "Te", "Te", "Pd", "Pd", "Pd", "Pd"], "cartesian_positions_angstrom": [[-2.631, -1.151, -15.397], [-6.549, 0.226, -15.118], [-3.586, 2.779, -15.08], [-5.351, -3.549, -14.943], [-1.547, 0.978, -13.942], [-6.194, 0.121, -12.388], [-4.461, 2.68, -12.374], [-3.568, 5.22, -12.4], [-4.694, -2.924, -12.314], [-3.55, 0.137, -12.399], [-1.052, 3.047, -12.361], [-7.405, 2.467, -12.379], [-3.152, 5.36, -10.265], [-1.507, 2.712, -10.253], [-3.131, 0.022, -10.252], [-7.752, 2.669, -10.239], [-6.22, 0.009, -10.139], [-4.654, 2.693, -10.144], [-4.648, -2.686, -10.131], [-1.573, -0.901, -9.712], [-3.111, 1.83, -9.694], [-1.547, 4.519, -9.661], [-4.695, -0.908, -9.647], [-6.172, -3.585, -9.656], [-6.167, 1.774, -9.632], [-4.696, 4.456, -9.629], [-1.554, -0.901, -7.804], [-3.084, 1.789, -7.776], [-1.571, 4.482, -7.761], [-6.222, -3.595, -7.756], [-4.653, -0.89, -7.738], [-6.218, 1.802, -7.729], [-4.652, 4.486, -7.726], [-3.101, 0.002, -7.176], [-4.648, 2.687, -7.179], [-6.216, 0.002, -7.179], [-4.658, -2.69, -7.174], [-1.554, 2.689, -7.165], [-3.112, 5.383, -7.161], [-1.559, 8.067, -7.166], [-4.662, -2.692, -5.268], [-6.214, -0.002, -5.271], [-3.1, 0.0, -5.273], [-4.653, 2.686, -5.27], [-0.006, -0.001, -5.268], [-1.553, 2.692, -5.267], [-3.104, 5.387, -5.265], [-6.213, -3.586, -4.681], [-1.552, 4.486, -4.68], [-4.659, -0.897, -4.688], [-6.211, 1.792, -4.688], [-1.554, -0.895, -4.674], [-3.105, 1.793, -4.68], [-4.66, 4.481, -4.686], [-6.212, -3.586, -2.781], [-1.553, 4.483, -2.781], [-4.659, -0.897, -2.781], [-6.212, 1.793, -2.781], [-1.553, -0.897, -2.781], [-3.106, 1.793, -2.781], [-4.659, 4.483, -2.781], [-4.659, -2.69, -2.193], [-6.212, 0.0, -2.193], [-3.106, 0.0, -2.193], [-4.659, 2.69, -2.193], [0.0, 0.0, -2.193], [-1.553, 2.69, -2.193], [-3.106, 5.38, -2.193], [-4.659, -2.69, -0.294], [-6.212, 0.0, -0.294], [-3.106, 0.0, -0.294], [-4.659, 2.69, -0.294], [0.0, 0.0, -0.294], [-1.553, 2.69, -0.294], [-3.106, 5.38, -0.294], [-6.212, -3.586, 0.294], [-1.553, 4.483, 0.294], [-4.659, -0.897, 0.294], [-6.212, 1.793, 0.294], [-1.553, -0.897, 0.294], [-3.106, 1.793, 0.294], [-4.659, 4.483, 0.294], [-6.212, -3.586, 2.193], [-1.553, 4.483, 2.193], [-4.659, -0.897, 2.193], [-6.212, 1.793, 2.193], [-1.553, -0.897, 2.193], [-3.106, 1.793, 2.193], [-4.659, 4.483, 2.193], [-4.659, -2.69, 2.781], [-6.212, 0.0, 2.781], [-3.106, 0.0, 2.781], [-4.659, 2.69, 2.781], [0.0, 0.0, 2.781], [-1.553, 2.69, 2.781], [-3.106, 5.38, 2.781], [-4.658, -2.689, 4.684], [-6.209, -0.002, 4.686], [-3.105, -0.002, 4.681], [-4.66, 2.689, 4.681], [0.003, -0.003, 4.683], [-1.55, 2.691, 4.683], [-3.104, 5.378, 4.682], [-6.21, -3.589, 5.269], [-1.551, 4.484, 5.274], [-4.656, -0.897, 5.276], [-6.21, 1.79, 5.274], [-1.552, -0.898, 5.268], [-3.105, 1.792, 5.262], [-4.658, 4.482, 5.268], [-3.103, 1.794, 7.156], [-1.551, -0.896, 7.167], [-4.656, 4.479, 7.168], [-6.209, -3.592, 7.171], [-1.553, 4.487, 7.18], [-6.208, 1.783, 7.18], [-4.651, -0.899, 7.187], [-3.092, 0.012, 7.761], [-4.654, -2.701, 7.757], [-1.555, 2.686, 7.748], [-3.114, 5.387, 7.764], [-7.764, 2.681, 7.762], [-4.65, 2.686, 7.755], [-6.207, -0.009, 7.774], [-3.085, 0.026, 9.665], [-3.125, 5.392, 9.665], [-1.553, 2.688, 9.642], [-4.658, -2.707, 9.665], [-4.648, 2.678, 9.65], [-7.755, 2.676, 9.664], [-6.2, -0.028, 9.704], [-4.612, -0.91, 10.221], [-6.221, -3.596, 10.231], [-1.579, 4.474, 10.231], [-4.659, 4.46, 10.291], [-6.198, 1.786, 10.259], [-1.549, -0.893, 10.323], [-3.096, 1.814, 10.301], [-4.763, 4.001, 12.706], [-3.686, -1.446, 12.723], [-1.116, -0.824, 12.78], [-3.053, 1.791, 12.792], [-2.069, 4.326, 12.838], [-6.493, -3.643, 12.881], [-6.06, 1.697, 12.892], [-3.075, -0.087, 14.921], [-2.311, 2.162, 16.215], [-2.955, 6.291, 16.246], [-5.386, -0.393, 16.276], [-6.063, 3.645, 16.304], [-6.846, 1.447, 17.623], [-3.774, 4.03, 17.603], [-6.132, -2.682, 17.535], [-3.029, -0.041, 17.703], [-4.506, 1.82, 19.155], [-1.421, 4.54, 18.974], [-3.787, -2.291, 19.069], [-0.689, 0.488, 19.105], [-6.887, 1.443, 20.561], [-3.705, 4.065, 20.584], [-6.107, -2.651, 20.514], [-2.961, -0.043, 20.554], [-6.042, 3.627, 22.036], [-2.898, 6.34, 22.095], [-5.347, -0.396, 21.893], [-2.187, 2.265, 22.121], [-6.799, 1.453, 23.593], [-3.647, 4.01, 23.592], [-6.0, -2.538, 23.47], [-3.034, 0.036, 23.396]]}}], "notes_on_the_results": {"notes": ["the search could add or remove atoms at the chemical potentials given, as if from a reservoir, and the interface energy includes what that gained; had the two crystals been their only source, with pure elements left over, the same cells would give 2.07 J/m², or less if those elements reacted in turn"]}, "run_times": ["structure search with the learned potential PET-MAD (170 atoms): 605 s on 16 vCPUs (Intel Xeon).", "r²SCAN relaxation in our DFT code (170 atoms): 312 s on 16 vCPUs (Intel Xeon).", "r²SCAN single point in our DFT code (170 atoms): 969 s on 16 vCPUs (Intel Xeon)."]}